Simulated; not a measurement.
{"formula": "Rb2ZrTe3O12", "space_group": "R-3m", "property": "electric field gradients and quadrupole couplings", "method": {"name": "r²SCAN", "program": "dft", "known_error": "In our tests on 74 crystals, 83 quadrupole couplings of various elements lay typically 10% from the measured ones, and within 25% four times in five, though small ones can be far off."}, "notes": ["The gradients are for atoms at rest. Vzz is the tensor's principal value of largest size. A coupling is the size of eQVzz/h, for the isotope's tabulated quadrupole moment Q (Stone, IAEA, INDC(NDS)-0833, 2021). A site's number counts its element's sites in the structure's order.", "Spin–orbit coupling is left out, which can move the gradients at and beside Te. In our tests it moved some heavy elements' by next to nothing, and Bi's in Bi₂Se₃ by over half.", "The remaining notes are on the crystal's structure and ground state.", "The gap in r²SCAN is typically 20 to 30% too narrow, by our tests."], "structure": {"cell": {"a": 7.23, "c": 18.184}, "sites": [["Rb", "6c", 0, 0, 0.3748], ["Zr", "3a", 0, 0, 0], ["Te", "9d", 0.5, 0, 0.5], ["O", "18h", 0.1315, 0.8685, 0.1877], ["O", "18h", 0.1347, 0.8653, 0.9339]], "relaxed_in": "r²SCAN", "starting_structure": "a calculated one from the Alexandria database"}, "values": {"sites": {"Rb": {"Vzz_1e21_V_per_m2": -0.62, "asymmetry": 0.0, "Vzz_axis": "along c", "isotope": "87Rb", "quadrupole_coupling_size_MHz": 2.02, "highest_NQR_line_MHz": 1.01}, "Zr": {"Vzz_1e21_V_per_m2": -4.89, "asymmetry": 0.0, "isotope": "91Zr", "quadrupole_coupling_size_MHz": 20.8, "highest_NQR_line_MHz": 6.25}, "Te": {"Vzz_1e21_V_per_m2": -18.1, "asymmetry": 0.28}, "O1": {"Vzz_1e21_V_per_m2": 14.1, "asymmetry": 0.6, "isotope": "17O", "quadrupole_coupling_size_MHz": 8.74, "highest_NQR_line_MHz": 2.47}, "O2": {"Vzz_1e21_V_per_m2": 12.8, "asymmetry": 0.06, "isotope": "17O", "quadrupole_coupling_size_MHz": 7.9, "highest_NQR_line_MHz": 2.37}}}, "ground_state": {"method": "r²SCAN", "program": "dft", "energy_above_hull_meV_per_atom": 0, "magnetic_order": "none"}, "run_times": {"this_property": ["r²SCAN single point with electric field gradients (18 atoms, 5×5×5 k-mesh): 17 s on 4 vCPUs (Intel Xeon)."]}}